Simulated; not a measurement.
{"formula": "La3Ni2Sn4", "space_group": "C2/m", "property": "Mössbauer parameters", "of": {"nucleus": "119Sn"}, "method": {"name": "r²SCAN", "program": "dft", "known_error": "In our tests its isomer shifts missed 27 measured ones by 0.12 mm/s on average, and its splittings were typically a quarter off, and too large for tin(II)."}, "notes": ["The parameters are for atoms at rest. Velocities are for the γ ray of 23.87 keV. The splitting has the sign of eQVzz, for the excited level's tabulated quadrupole moment Q of −132 mb (Stone, IAEA, INDC(NDS)-0833, 2021). A site's number counts its element's sites in the structure's order.", "The isomer shift is against CaSnO₃ or SnO₂, from the density at the nucleus by a straight line that is fitted to the measured shifts of 27 sites. How well it ranks similar crystals hasn't been tested.", "Spin–orbit coupling is left out, which can move the gradients at and beside Sn. In our tests it moved some heavy elements' by next to nothing, and Bi's in Bi₂Se₃ by over half.", "Where the asymmetry is near 1, the signs and Vzz's axis say little."], "structure": {"cell": {"a": 11.848, "b": 4.575, "c": 8.898, "beta": 100.49}, "sites": [["La", "2a", 0, 0, 0], ["La", "4i", 0.3478, 0, 0.342], ["Ni", "4i", 0.4056, 0, 0.7215], ["Sn", "4i", 0.0688, 0, 0.3789], ["Sn", "4i", 0.2789, 0, 0.9151]], "relaxed_in": "r²SCAN", "starting_structure": "a calculated one from the Alexandria database"}, "values": {"sites": {"Sn1": {"isomer_shift_mm_per_s": 1.8, "quadrupole_splitting_mm_per_s": -1.42, "Vzz_1e21_V_per_m2": 15.8, "asymmetry": 0.73, "Vzz_axis": "at 69° to its shortest bond (to Ni)"}, "Sn2": {"isomer_shift_mm_per_s": 1.92, "quadrupole_splitting_mm_per_s": 1.34, "Vzz_1e21_V_per_m2": 14.0, "asymmetry": 0.99}}, "mean_isomer_shift_mm_per_s": 1.86}, "ground_state": {"method": "r²SCAN", "program": "dft", "energy_above_hull_meV_per_atom": 32, "magnetic_order": "none"}, "notes_on_the_results": {"notes": ["At Sn2 the asymmetry is so near 1 that the quadrupole splitting and Vzz have no sign.", "By Löwdin's projections, Sn1's valence shell holds 1.38 s and 3.13 p electrons, of which the p orbital along the axis of Vzz holds 0.90 electrons, and the two across it 1.11 each on average; Sn2's valence shell holds 1.39 s and 2.98 p electrons, of which the p orbital along the axis of Vzz holds 0.85 electrons, and the two across it 1.06 each on average. These counts move charge from anions to cations, so they compare only between sites with like neighbours, and to about 0.03 electron. In our tests such counts followed large changes of a gradient, but not always those of about 10%. In a few test crystals an s electron was worth about +3.6 mm/s of shift, and a p electron −0.4."]}, "run_times": {"this_property": ["r²SCAN single point with electric field gradients, 2 runs (9 atoms): 16 s (784 k-points) and 35 s (1,728 k-points) on 16 vCPUs (AMD EPYC).", "r²SCAN single point (9 atoms, 432 k-points): 28 s on 16 vCPUs (Intel Xeon).", "Together these used 21 vCPU-minutes."]}}